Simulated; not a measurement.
{"formula": "Cu3Ag", "space_group": "C2/m", "property": "optical response and colour of a metal", "method": {"name": "r²SCAN", "program": "dft", "known_error": "In our tests on 21 metals, its reflectance near 633 nm missed the measured one by 4 percentage points in the median, but by 19 to 28 in copper, TiN and AuAl₂, and in an earlier test by 38 in VN."}, "notes": ["The spectrum is that of independent particles, without local fields or spin–orbit coupling. The free electrons' damping isn't calculated, but taken as 0.1 eV. The transitions between bands are smeared by 0.1 eV, and their lifetimes, which would smooth peaks and dips, are left out.", "A reflectance is a flat surface's at normal incidence, and the colour is that of its mirror reflection in daylight. They and ε are means over polarisations. The film is free-standing and has that mean ε, and the sunlight is AM1.5G. The sphere is far smaller than the wavelength, and a value for a range is a mean over photon energy.", "r²SCAN puts the filled d bands of Cu and Ag too high, so any transitions from them begin too low, in a true metal by some tenths of an eV.", "The lowest plasmon is taken as the first energy at which ε₁ rises through zero with an ε₂ under 2, or under 5 if that zero is sharp."], "caution": "The crystal's structure or ground state is in some doubt; see the notes after the results.", "values": {"unscreened_plasma_energy_of_free_electrons_eV": 8.5, "least_unscreened_plasma_energy_over_polarisations_eV": 8.28, "polarisation_of_plasmon_and_onset": "none, as they are those of the mean ε", "lowest_plasmon_eV": null, "interband_onset_eV": null, "reflectance_percent": {"450 nm": 57, "550 nm": 67, "633 nm": 76, "650 nm": 79}, "permittivity_at_633_nm": {"ε1": -11, "ε2": 6.3}, "interband_ε2": {"0.5 eV": 27, "0.75 eV": 6.9, "1 eV": 2.9, "1.25 eV": 1.5, "1.5 eV": 0.92, "2 eV": 5.7, "3 eV": 6.1, "5 eV": 5.3}, "plasmonic_quality_−ε1/ε2_at_633_nm": 1.7, "colour_CIELAB": {"L*": 86, "a*": 3, "b*": 9, "C*": 9}, "sunlight_absorbed_by_an_opaque_piece_percent": 18, "daylight_through_a_10_nm_film_percent": 44, "width_of_hyperbolic_range_eV": 0.0, "absorption_of_a_small_sphere_in_water_um2_per_um3": {"400 to 700 nm": 30, "700 to 1350 nm": 0.9}, "mean_interband_ε2_from_800_to_2500_nm": 5.3}, "structure": {"cell": {"a": 10.943, "b": 2.701, "c": 8.903, "beta": 128.02}, "sites": [["Cu", "4i", 0.0657, 0, 0.1763], ["Cu", "4i", 0.2057, 0, 0.5751], ["Cu", "4i", 0.3193, 0, 0.945], ["Ag", "4i", 0.4412, 0, 0.3108]], "relaxed_in": "r²SCAN", "starting_structure": "a calculated one from the Open Quantum Materials Database"}, "ground_state": {"method": "r²SCAN", "program": "dft", "energy_above_hull_meV_per_atom": 88, "magnetic_order": "none"}, "notes_on_the_results": {"notes": ["The free electrons' plasma energy is 8.50 eV (8.6 along b, 8.6 at 22° from c and 8.3 at 16° from a). The mean ε₁ first rises through zero at 8.47 eV, but with an ε₂ of 2.3 that is too damped to count as a plasmon. With such a loss a zero counts only if its width is under a fifth of its energy, and this one's width is more than that energy. The mean ε has no plasmon up to 23 eV.", "Up to 8 eV, the mean ε₂ of the transitions between bands has local peaks of 6.7 at 2.4 eV and 6.5 at 4.4 eV. It is already over 1 at 0.3 eV, the lowest energy that is looked at, so no onset is given.", "At 633 nm, depending on the polarisation, the reflectance runs from 74 to 78%, a contrast of 3 points by the unrounded values.", "Between 0.5 and 5 eV, a small sphere of it in water absorbs with its most prominent peak at 3.72 eV, where its cross-section for each volume is 69 μm² per μm³ and ε is −1.8 + 5.0i for the polarisation that absorbs most. By 5 eV that cross-section has risen further, to 95. The sphere's plasmon needs ε₁ near −3.5 and a small ε₂.", "The remaining notes are on the crystal's structure and ground state.", "Another structure of this formula, one from OQMD in space group P4/nmm, lies 31 meV per atom below the crystal."]}, "run_times": {"this_property": ["r²SCAN single point with independent-particle optics (8 atoms, 625 k-points, 113 bands, k·p interpolation between the k-points): 4.0 min on 4 vCPUs (AMD EPYC)."]}}